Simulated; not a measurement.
{"formula": "FeB2", "space_group": "P6_3/mmc", "property": "phonon-limited electrical resistivity", "method": {"name": "An attempt at harmonic phonons and their coupling to each spin's electrons by linear response in PBEsol, without spin–orbit coupling", "program": "dft", "known_error": "It leaves out magnons and disorder of the spins, and in our tests it gave 0.24 to 0.79 times the measured resistivities of seven magnets that are ordered at 300 K, and Fe's current a polarisation of 21%, against 77% measured in a film (arXiv:2412.20531)."}, "notes": ["It's in PBEsol since we don't run r²SCAN's linear response on magnets.", "The remaining notes are on the crystal's structure and ground state.", "r²SCAN puts the magnetic metals Cr, Fe and Co too low in energy beside many of their compounds, so one that has been made can seem unstable, most of all where that element is among its competing phases.", "r²SCAN can give a metal moments that are too large, or that the real one lacks, and can choose the wrong order."], "caution": "The crystal's structure or ground state is in some doubt; see the notes after the results.", "structure": {"cell": {"a": 2.8, "c": 6.704}, "sites": [["Fe", "2c", "1/3", "2/3", 0.25], ["B", "4f", "1/3", "2/3", 0.5559]], "relaxed_in": "r²SCAN", "starting_structure": "a calculated one from the Alexandria database"}, "values": {"resistivity_300K_microohm_cm": null}, "ground_state": {"method": "r²SCAN", "program": "dft", "energy_above_hull_meV_per_atom": 68, "magnetic_order": "antiferromagnetic"}, "notes_on_the_results": {"notes": ["No value is given. PBEsol loses its moments, so the response would be of another state than the ground state's. Either state may be the real one.", "The remaining notes are on the crystal's structure and ground state.", "Another structure of this formula, one from the Materials Project in space group Pnma, lies 28 meV per atom below the crystal."]}, "run_times": {"this_property": ["PBEsol single point, 3 runs (6 atoms): from 6 s (256 k-points, spin-polarised) to 16 s (2,592 k-points, spin-polarised) on 4 vCPUs (AMD EPYC), summing to 29 s.", "PBEsol relaxation (6 atoms, 1,014 k-points, spin-polarised, 7 steps): 15 s on 4 vCPUs (AMD EPYC).", "Together these used 2.9 vCPU-minutes."]}}